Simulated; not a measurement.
{"material": "amorphous Tm₀.₆Ga₀.₄O₁.₅ on InGaAs₂", "family": "amorphous insulators on silicon, germanium and other cubic channels", "design": {"channel": "InGaAs2", "host": "Tm", "guest": "Ga", "share": 0.4, "nitrogen": 0}, "what": "one periodic stack of amorphous Tm₀.₆Ga₀.₄O₁.₅ and InGaAs₂(001), with two interfaces", "formula": "Ga48In24Tm36As40O102", "method": "A stack is periodic, with two abrupt interfaces on InGaAs₂(001), and has no native oxide, interlayer, hydrogen or fixed charge. Both of the channel's faces end in Ga and In. The insulator has just enough extra anions to take the electrons of the faces' cut bonds. The channel is an unstrained, ordered cell of eight atoms, and not a random alloy. The insulator was melted and quenched between the faces by the learned potential PET-MAD, with every mass set to 25 u, under restraints that keep the channel whole, its back bonds free of anions, the anions apart and the film unpolarised. Then r²SCAN relaxed it for up to about eight steps at one k-point, with the channel's inner planes held, and lined up the two sides by the potentials at their atoms. The insulator's edges are medians over 6 cells of the glass alone, which PET-MAD quenched and r²SCAN relaxed. They are from PBE0 with 1/ε∞ of exact exchange, in one snapshot of PET-MAD's zero-point and 300 K vibrations. The channel's edges are HSE06's at r²SCAN's lattice, with the valence edge raised as spin–orbit coupling raises r²SCAN's. The code is our DFT code, but for the channel's lattice and spin–orbit shift and the glass's ε∞, which are VASP's.", "check_against_measurements": {"summary": "This method failed its check, against internal photoemission from one group on 12 channels and photoemission from seven groups on silicon. Between channels, a change in the insulator's conduction edge over the channel's valence edge was 0.68 eV off (root mean square), where 0.5 was allowed and predicting no change gives 0.70. A change of insulator was 0.69 eV off for electrons, against 0.64, and 0.87 for holes, against 0.92. Without silica, both were about twice as far off as predicting no change. Against internal photoemission, the conduction edges of insulators other than silica lay 0.5 eV too low on silicon, on average, and 0.5 eV too high on germanium. Barriers for holes were 0.7 eV too high on average, and Al₂O₃'s and HfO₂'s on silicon 0.9 to 2.3 eV too high. Nine of the alloy channels weren't compared, SiGe among them. The channel's gap, which the barrier for electrons subtracts, is unchecked, as are the density, the permittivity and the bonds.", "properties": {}}, "known_limit": "Where our DFT code holds a lanthanide's 4f shell in the core, it uses pslibrary's PAW files with an added f projector. That projector was set by agreement with VASP, so a repeat in VASP isn't wholly independent.", "caveats": ["The potential feels no long-range field, and it sets where the ions near the interface end up, and so the interface's dipole. Melting eight pairs again in r²SCAN moved their mean barriers by up to 0.7 eV, and the standard errors leave that out.", "A stack has a gap if r²SCAN gives it over 0.3 eV at its one k-point. The others are averaged in, and the mean is unsound if they are the majority.", "The learned potential treated Tm as Lu. DFT has Tm with its 4f shell in the core, so the edges leave out any 4f levels.", "By our own rule, a cell is partly crystallised if its cations' strongest Bragg peak is over half a perfect crystal's. Glassy ones have 0.15 to 0.4 of it, and some lie between.", "The hybrid's gaps of these glasses can miss those of real films by about 2 eV either way. Silica's is 9.9 eV against a measured 8.9 (Afanas'ev and Stesmans, 2000)."], "this_stack": {"electron_barrier_ev": 1.818, "hole_barrier_ev": 2.901, "r2scan_gap_at_one_k_point_ev": 1.33}, "mean_of_all_stacks": {"electron_barrier_ev": 2.121, "hole_barrier_ev": 2.596, "percent_with_a_gap": 100.0}, "partly_crystallised": false, "strongest_bragg_peak_of_the_cations": 0.252, "mean_atom_of_the_channel_faces": {"bonds_to_insulator_anions": 2.125, "bonds_to_insulator_cations": 0.0, "bonds_along_the_face": 0.0, "share_with_under_four_bonds": 0.0}, "largest_force_left_ev_angstrom": 0.104, "quench_ps": 13.8, "structure_from_learned_potential": {"lattice_angstrom": [[11.782, 0.0, 0.0], [0.0, 11.782, 0.0], [0.0, 0.0, 32.632]], "sites_fractional": [["Ga", 0.0315, 0.92, 0.4606], ["In", 0.2949, 0.2863, 0.4537], ["Ga", 0.0051, 0.4843, 0.4513], ["In", 0.2108, 0.6915, 0.4671], ["Ga", 0.5412, 0.0371, 0.4519], ["In", 0.7669, 0.2577, 0.4436], ["Ga", 0.5086, 0.4912, 0.4424], ["In", 0.7729, 0.7747, 0.4551], ["As", 0.1263, 0.3681, 0.4077], ["As", 0.393, 0.1294, 0.4088], ["As", 0.1358, 0.8436, 0.405], ["As", 0.3815, 0.6309, 0.412], ["As", 0.624, 0.3728, 0.3991], ["As", 0.902, 0.1167, 0.4075], ["As", 0.6228, 0.8805, 0.41], ["As", 0.8927, 0.6304, 0.4088], ["Ga", 0.9985, 0.247, 0.3616], ["In", 0.2525, 0.0013, 0.3631], ["Ga", 0.9996, 0.7489, 0.3599], ["In", 0.2534, 0.5046, 0.3623], ["Ga", 0.501, 0.2487, 0.3592], ["In", 0.7564, 0.0086, 0.362], ["Ga", 0.4987, 0.7535, 0.3638], ["In", 0.7591, 0.5097, 0.3606], ["As", 0.1151, 0.125, 0.3159], ["As", 0.385, 0.375, 0.3159], ["As", 0.1151, 0.625, 0.3159], ["As", 0.385, 0.875, 0.3159], ["As", 0.6151, 0.125, 0.3159], ["As", 0.885, 0.375, 0.3159], ["As", 0.6151, 0.625, 0.3159], ["As", 0.885, 0.875, 0.3159], ["Ga", 0.0, 0.0, 0.2708], ["In", 0.25, 0.25, 0.2708], ["Ga", 0.0, 0.5, 0.2708], ["In", 0.25, 0.75, 0.2708], ["Ga", 0.5, 0.0, 0.2708], ["In", 0.75, 0.25, 0.2708], ["Ga", 0.5, 0.5, 0.2708], ["In", 0.75, 0.75, 0.2708], ["As", 0.1151, 0.375, 0.2256], ["As", 0.385, 0.125, 0.2256], ["As", 0.1151, 0.875, 0.2256], ["As", 0.385, 0.625, 0.2256], ["As", 0.6151, 0.375, 0.2256], ["As", 0.885, 0.125, 0.2256], ["As", 0.6151, 0.875, 0.2256], ["As", 0.885, 0.625, 0.2256], ["Ga", 0.0, 0.25, 0.1805], ["In", 0.25, 0.0, 0.1805], ["Ga", 0.0, 0.75, 0.1805], ["In", 0.25, 0.5, 0.1805], ["Ga", 0.5, 0.25, 0.1805], ["In", 0.75, 0.0, 0.1805], ["Ga", 0.5, 0.75, 0.1805], ["In", 0.75, 0.5, 0.1805], ["As", 0.1151, 0.125, 0.1354], ["As", 0.385, 0.375, 0.1354], ["As", 0.1151, 0.625, 0.1354], ["As", 0.385, 0.875, 0.1354], ["As", 0.6151, 0.125, 0.1354], ["As", 0.885, 0.375, 0.1354], ["As", 0.6151, 0.625, 0.1354], ["As", 0.885, 0.875, 0.1354], ["Ga", 0.0011, 0.0037, 0.0925], ["In", 0.2545, 0.2463, 0.0862], ["Ga", 0.9976, 0.4986, 0.0912], ["In", 0.2401, 0.7591, 0.0918], ["Ga", 0.4991, 0.0077, 0.0882], ["In", 0.7424, 0.2557, 0.0892], ["Ga", 0.4929, 0.5029, 0.0903], ["In", 0.7463, 0.7516, 0.0909], ["As", 0.1007, 0.3696, 0.0425], ["As", 0.3993, 0.1347, 0.0367], ["As", 0.117, 0.8923, 0.0455], ["As", 0.3616, 0.6212, 0.0483], ["As", 0.6145, 0.3917, 0.0431], ["As", 0.881, 0.1205, 0.0483], ["As", 0.6151, 0.8777, 0.0442], ["As", 0.8824, 0.6251, 0.0472], ["Ga", 0.9612, 0.2602, 0.0004], ["In", 0.2776, 0.9822, 0.9977], ["Ga", 0.9923, 0.7631, 0.008], ["In", 0.1957, 0.5312, 0.0014], ["Ga", 0.5019, 0.2959, 0.9901], ["In", 0.7777, 0.9757, 0.0012], ["Ga", 0.4768, 0.7545, 0.0097], ["In", 0.7623, 0.5014, 0.9974], ["O", 0.3758, 0.336, 0.6357], ["Tm", 0.3979, 0.6758, 0.7451], ["O", 0.8255, 0.1351, 0.8714], ["Ga", 0.5876, 0.5995, 0.9206], ["O", 0.2968, 0.0923, 0.8538], ["Tm", 0.2543, 0.7603, 0.8408], ["O", 0.0668, 0.828, 0.7558], ["O", 0.0696, 0.1554, 0.6235], ["O", 0.6969, 0.3576, 0.5397], ["O", 0.2523, 0.722, 0.9035], ["O", 0.8912, 0.4327, 0.7166], ["O", 0.9533, 0.2254, 0.7726], ["O", 0.857, 0.6818, 0.7256], ["O", 0.4784, 0.2605, 0.5528], ["Tm", 0.9431, 0.7864, 0.5398], ["O", 0.8201, 0.8065, 0.5916], ["Tm", 0.472, 0.5001, 0.8363], ["Ga", 0.5833, 0.5687, 0.6724], ["O", 0.635, 0.5524, 0.8607], ["O", 0.5978, 0.2644, 0.9414], ["Tm", 0.5978, 0.1365, 0.5372], ["Ga", 0.2084, 0.8334, 0.5479], ["O", 0.1677, 0.375, 0.6769], ["O", 0.2961, 0.1305, 0.6109], ["Tm", 0.815, 0.5427, 0.8696], ["O", 0.9568, 0.9602, 0.5658], ["Tm", 0.0954, 0.6453, 0.9162], ["Tm", 0.4145, 0.644, 0.5833], ["Tm", 0.7412, 0.4171, 0.6007], ["O", 0.8027, 0.0409, 0.637], ["Tm", 0.9437, 0.0445, 0.9115], ["O", 0.3638, 0.9276, 0.7677], ["O", 0.1823, 0.0031, 0.5487], ["O", 0.4415, 0.5747, 0.899], ["O", 0.229, 0.2759, 0.9031], ["O", 0.1966, 0.0196, 0.9436], ["Tm", 0.3286, 0.4347, 0.9168], ["Tm", 0.6878, 0.691, 0.573], ["Tm", 0.7268, 0.3681, 0.7054], ["O", 0.9849, 0.2129, 0.9453], ["Ga", 0.9224, 0.8357, 0.7318], ["O", 0.1512, 0.4792, 0.9331], ["O", 0.0061, 0.6074, 0.6503], ["Tm", 0.9572, 0.7975, 0.8324], ["Ga", 0.1028, 0.2061, 0.7563], ["O", 0.2319, 0.7478, 0.7025], ["Ga", 0.3536, 0.3661, 0.745], ["O", 0.3427, 0.8719, 0.5812], ["O", 0.7571, 0.0868, 0.7899], ["O", 0.9524, 0.8339, 0.6734], ["O", 0.447, 0.3555, 0.7918], ["O", 0.1096, 0.825, 0.5001], ["O", 0.24, 0.6144, 0.6167], ["O", 0.534, 0.7621, 0.5527], ["O", 0.8787, 0.4041, 0.4707], ["O", 0.793, 0.7187, 0.8506], ["O", 0.3866, 0.8535, 0.9778], ["Ga", 0.1414, 0.6946, 0.744], ["O", 0.03, 0.0647, 0.4834], ["O", 0.5644, 0.6703, 0.7171], ["O", 0.4334, 0.3311, 0.8744], ["Tm", 0.0527, 0.3389, 0.9025], ["O", 0.8395, 0.3473, 0.9813], ["Tm", 0.9805, 0.0233, 0.6647], ["O", 0.2438, 0.231, 0.5124], ["O", 0.3846, 0.3801, 0.9726], ["Tm", 0.0051, 0.4375, 0.6666], ["O", 0.6156, 0.759, 0.9053], ["Tm", 0.3068, 0.494, 0.6605], ["Tm", 0.1278, 0.5111, 0.8104], ["Tm", 0.6104, 0.7427, 0.8405], ["O", 0.9089, 0.9999, 0.7243], ["O", 0.706, 0.3289, 0.7703], ["Tm", 0.8428, 0.6864, 0.6583], ["Ga", 0.5447, 0.2349, 0.8887], ["O", 0.785, 0.6968, 0.5127], ["O", 0.4148, 0.3993, 0.4747], ["O", 0.3399, 0.5119, 0.7262], ["Ga", 0.5973, 0.8057, 0.69], ["O", 0.0002, 0.1958, 0.5423], ["Tm", 0.7836, 0.249, 0.9294], ["Tm", 0.8442, 0.3076, 0.8189], ["O", 0.7929, 0.0714, 0.9489], ["O", 0.8206, 0.557, 0.5717], ["O", 0.1367, 0.9366, 0.6423], ["Tm", 0.3136, 0.2963, 0.5728], ["Tm", 0.2418, 0.2072, 0.6702], ["Ga", 0.5004, 0.2894, 0.6665], ["O", 0.451, 0.5975, 0.6455], ["Tm", 0.7735, 0.5033, 0.509], ["O", 0.8473, 0.8518, 0.7828], ["O", 0.0877, 0.3526, 0.8397], ["O", 0.0994, 0.6744, 0.9811], ["O", 0.7686, 0.0632, 0.5462], ["Ga", 0.6944, 0.0841, 0.8456], ["O", 0.3918, 0.2497, 0.7107], ["Ga", 0.1525, 0.0333, 0.8333], ["Tm", 0.2106, 0.9539, 0.7316], ["O", 0.4188, 0.8371, 0.8582], ["Ga", 0.8079, 0.9622, 0.5887], ["O", 0.6574, 0.2864, 0.6414], ["O", 0.5149, 0.1215, 0.7826], ["Ga", 0.9152, 0.0645, 0.5252], ["Tm", 0.4173, 0.7676, 0.9207], ["Tm", 0.806, 0.771, 0.9181], ["Tm", 0.4458, 0.9962, 0.8275], ["Ga", 0.4784, 0.9038, 0.5495], ["Tm", 0.1735, 0.5523, 0.5577], ["Ga", 0.9032, 0.551, 0.7531], ["O", 0.348, 0.4797, 0.5584], ["O", 0.7742, 0.1898, 0.7032], ["O", 0.2814, 0.6959, 0.5289], ["O", 0.7253, 0.5497, 0.9379], ["O", 0.8695, 0.366, 0.8836], ["Tm", 0.2751, 0.2934, 0.8355], ["Tm", 0.1237, 0.7464, 0.6427], ["Ga", 0.1658, 0.0415, 0.6023], ["O", 0.5492, 0.007, 0.5853], ["Tm", 0.4748, 0.0307, 0.7251], ["O", 0.2453, 0.664, 0.7854], ["Tm", 0.5194, 0.4256, 0.5313], ["O", 0.471, 0.8852, 0.6781], ["Tm", 0.4171, 0.9943, 0.6311], ["O", 0.094, 0.7461, 0.5763], ["O", 0.8794, 0.8378, 0.9765], ["O", 0.8905, 0.8892, 0.4842], ["Ga", 0.0204, 0.2775, 0.59], ["O", 0.6669, 0.7361, 0.6463], ["O", 0.5506, 0.4185, 0.6965], ["O", 0.6395, 0.92, 0.7291], ["O", 0.3182, 0.0418, 0.6903], ["O", 0.0789, 0.1148, 0.8737], ["O", 0.4927, 0.0002, 0.5052], ["O", 0.1041, 0.1287, 0.7064], ["O", 0.916, 0.8843, 0.887], ["O", 0.4813, 0.654, 0.8029], ["O", 0.9187, 0.636, 0.9126], ["O", 0.6537, 0.2593, 0.8442], ["O", 0.0613, 0.5635, 0.7503], ["Ga", 0.1336, 0.1291, 0.5182], ["O", 0.6088, 0.5275, 0.4844], ["O", 0.5537, 0.0834, 0.8748], ["O", 0.5138, 0.6609, 0.9674], ["Ga", 0.2182, 0.1219, 0.9053], ["O", 0.2133, 0.3168, 0.7702], ["O", 0.1618, 0.0764, 0.7808], ["Ga", 0.8515, 0.1286, 0.7466], ["O", 0.5811, 0.5406, 0.5787], ["O", 0.54, 0.1198, 0.6678], ["Ga", 0.6953, 0.138, 0.6573], ["O", 0.9093, 0.3472, 0.6204], ["O", 0.6402, 0.1494, 0.4727], ["O", 0.6346, 0.9276, 0.8248], ["O", 0.7329, 0.5194, 0.6598], ["Ga", 0.7194, 0.9345, 0.7764], ["O", 0.0771, 0.6538, 0.8465], ["O", 0.0946, 0.5623, 0.4913], ["O", 0.1368, 0.3806, 0.5814], ["O", 0.2853, 0.4741, 0.8435], ["O", 0.8829, 0.4917, 0.8063], ["Ga", 0.5781, 0.2619, 0.7913], ["O", 0.1278, 0.8848, 0.8383]]}, "structure_after_r2scan": {"lattice_angstrom": [[11.782, 0.0, 0.0], [0.0, 11.782, 0.0], [0.0, 0.0, 32.632]], "sites_fractional": [["Ga", 0.0383, 0.9089, 0.4602], ["In", 0.2935, 0.2824, 0.4537], ["Ga", 0.0048, 0.4809, 0.4512], ["In", 0.2138, 0.6809, 0.468], ["Ga", 0.5411, 0.0339, 0.4519], ["In", 0.7667, 0.2551, 0.4445], ["Ga", 0.5084, 0.4881, 0.4412], ["In", 0.7734, 0.7723, 0.4558], ["As", 0.1258, 0.3647, 0.4074], ["As", 0.3935, 0.1273, 0.4085], ["As", 0.1402, 0.8367, 0.4039], ["As", 0.383, 0.6303, 0.4119], ["As", 0.6246, 0.3685, 0.3989], ["As", 0.9035, 0.1168, 0.4079], ["As", 0.6233, 0.8774, 0.4101], ["As", 0.8934, 0.629, 0.409], ["Ga", 0.9974, 0.2466, 0.3616], ["In", 0.2512, 1.0, 0.3637], ["Ga", 0.9995, 0.7482, 0.3598], ["In", 0.2529, 0.5038, 0.3629], ["Ga", 0.5, 0.2471, 0.3591], ["In", 0.7568, 0.0082, 0.3629], ["Ga", 0.4991, 0.7533, 0.3635], ["In", 0.7583, 0.5082, 0.3611], ["As", 0.1151, 0.125, 0.3159], ["As", 0.385, 0.375, 0.3159], ["As", 0.1151, 0.625, 0.3159], ["As", 0.385, 0.875, 0.3159], ["As", 0.6151, 0.125, 0.3159], ["As", 0.885, 0.375, 0.3159], ["As", 0.6151, 0.625, 0.3159], ["As", 0.885, 0.875, 0.3159], ["Ga", 0.0, 0.0, 0.2708], ["In", 0.25, 0.25, 0.2708], ["Ga", 0.0, 0.5, 0.2708], ["In", 0.25, 0.75, 0.2708], ["Ga", 0.5, 0.0, 0.2708], ["In", 0.75, 0.25, 0.2708], ["Ga", 0.5, 0.5, 0.2708], ["In", 0.75, 0.75, 0.2708], ["As", 0.1151, 0.375, 0.2256], ["As", 0.385, 0.125, 0.2256], ["As", 0.1151, 0.875, 0.2256], ["As", 0.385, 0.625, 0.2256], ["As", 0.6151, 0.375, 0.2256], ["As", 0.885, 0.125, 0.2256], ["As", 0.6151, 0.875, 0.2256], ["As", 0.885, 0.625, 0.2256], ["Ga", 0.0, 0.25, 0.1805], ["In", 0.25, 0.0, 0.1805], ["Ga", 0.0, 0.75, 0.1805], ["In", 0.25, 0.5, 0.1805], ["Ga", 0.5, 0.25, 0.1805], ["In", 0.75, 0.0, 0.1805], ["Ga", 0.5, 0.75, 0.1805], ["In", 0.75, 0.5, 0.1805], ["As", 0.1151, 0.125, 0.1354], ["As", 0.385, 0.375, 0.1354], ["As", 0.1151, 0.625, 0.1354], ["As", 0.385, 0.875, 0.1354], ["As", 0.6151, 0.125, 0.1354], ["As", 0.885, 0.375, 0.1354], ["As", 0.6151, 0.625, 0.1354], ["As", 0.885, 0.875, 0.1354], ["Ga", 0.0028, 0.0018, 0.0927], ["In", 0.2555, 0.2455, 0.0858], ["Ga", 0.9981, 0.4974, 0.0903], ["In", 0.2432, 0.7555, 0.0918], ["Ga", 0.499, 0.0077, 0.0879], ["In", 0.7439, 0.2546, 0.0888], ["Ga", 0.4948, 0.5007, 0.0897], ["In", 0.7476, 0.7499, 0.0904], ["As", 0.1022, 0.3676, 0.0418], ["As", 0.3996, 0.1338, 0.0362], ["As", 0.1186, 0.8893, 0.0464], ["As", 0.3601, 0.6147, 0.0476], ["As", 0.616, 0.3888, 0.042], ["As", 0.8835, 0.1181, 0.0485], ["As", 0.6164, 0.8774, 0.0441], ["As", 0.8816, 0.6217, 0.0453], ["Ga", 0.9672, 0.2511, 0.9995], ["In", 0.2774, 0.9781, 0.9984], ["Ga", 0.9954, 0.7617, 0.0081], ["In", 0.1942, 0.5292, 0.9995], ["Ga", 0.5038, 0.2946, 0.9881], ["In", 0.7811, 0.9737, 0.0011], ["Ga", 0.4766, 0.7515, 0.0121], ["In", 0.7693, 0.4893, 0.9948], ["O", 0.3806, 0.3216, 0.6352], ["Tm", 0.3943, 0.6718, 0.7437], ["O", 0.8329, 0.1217, 0.8715], ["Ga", 0.5928, 0.5888, 0.9264], ["O", 0.3063, 0.0839, 0.855], ["Tm", 0.2886, 0.7295, 0.8392], ["O", 0.0604, 0.8118, 0.7595], ["O", 0.0677, 0.1443, 0.6233], ["O", 0.695, 0.3486, 0.5389], ["O", 0.266, 0.6942, 0.9029], ["O", 0.8922, 0.4211, 0.7145], ["O", 0.9573, 0.2128, 0.7727], ["O", 0.8563, 0.6682, 0.7252], ["O", 0.4747, 0.2518, 0.5499], ["Tm", 0.9472, 0.7753, 0.5396], ["O", 0.8273, 0.7966, 0.5915], ["Tm", 0.4814, 0.4896, 0.8346], ["Ga", 0.5818, 0.5532, 0.6749], ["O", 0.6479, 0.5469, 0.8492], ["O", 0.5984, 0.2519, 0.9415], ["Tm", 0.6015, 0.1313, 0.5376], ["Ga", 0.2116, 0.8232, 0.548], ["O", 0.1725, 0.3633, 0.6765], ["O", 0.2944, 0.118, 0.6117], ["Tm", 0.8203, 0.5364, 0.8686], ["O", 0.9622, 0.95, 0.5646], ["Tm", 0.0927, 0.6485, 0.9152], ["Tm", 0.4163, 0.6355, 0.5833], ["Tm", 0.7381, 0.4078, 0.6003], ["O", 0.8066, 0.0298, 0.6363], ["Tm", 0.9557, 0.0341, 0.913], ["O", 0.3698, 0.9084, 0.7688], ["O", 0.1864, 0.9941, 0.5475], ["O", 0.4593, 0.566, 0.8977], ["O", 0.2309, 0.2711, 0.9036], ["O", 0.1951, 0.0171, 0.9448], ["Tm", 0.3288, 0.4382, 0.9144], ["Tm", 0.688, 0.6858, 0.5747], ["Tm", 0.7296, 0.3531, 0.7049], ["O", 0.9931, 0.2044, 0.9446], ["Ga", 0.9196, 0.8227, 0.7323], ["O", 0.1497, 0.4797, 0.9328], ["O", 0.0084, 0.5952, 0.6487], ["Tm", 0.9732, 0.7889, 0.8293], ["Ga", 0.1073, 0.1901, 0.7579], ["O", 0.2287, 0.7441, 0.7042], ["Ga", 0.357, 0.3555, 0.7447], ["O", 0.3444, 0.8611, 0.5815], ["O", 0.7595, 0.0781, 0.7901], ["O", 0.9583, 0.8201, 0.6747], ["O", 0.4509, 0.3444, 0.7913], ["O", 0.1148, 0.8144, 0.4996], ["O", 0.2428, 0.6049, 0.6177], ["O", 0.5353, 0.7565, 0.5528], ["O", 0.8779, 0.4006, 0.4699], ["O", 0.8061, 0.7169, 0.8522], ["O", 0.3872, 0.8483, 0.9788], ["Ga", 0.1364, 0.6822, 0.7441], ["O", 0.0357, 0.0542, 0.4817], ["O", 0.5656, 0.6583, 0.7182], ["O", 0.4364, 0.3263, 0.8741], ["Tm", 0.0553, 0.3368, 0.9033], ["O", 0.8448, 0.3351, 0.9806], ["Tm", 0.9823, 0.0116, 0.6655], ["O", 0.2431, 0.2245, 0.5118], ["O", 0.3899, 0.3819, 0.9702], ["Tm", 0.0094, 0.4246, 0.665], ["O", 0.629, 0.74, 0.9072], ["Tm", 0.3115, 0.4797, 0.6597], ["Tm", 0.1244, 0.4978, 0.8097], ["Tm", 0.6166, 0.7309, 0.8417], ["O", 0.9081, 0.9859, 0.7246], ["O", 0.7097, 0.3155, 0.7696], ["Tm", 0.8448, 0.6739, 0.6581], ["Ga", 0.5459, 0.2279, 0.8883], ["O", 0.7855, 0.6922, 0.5126], ["O", 0.4111, 0.3991, 0.4729], ["O", 0.3448, 0.5018, 0.7254], ["Ga", 0.5994, 0.7941, 0.6906], ["O", 0.0005, 0.1834, 0.5412], ["Tm", 0.7845, 0.2417, 0.9278], ["Tm", 0.8487, 0.2961, 0.8186], ["O", 0.7973, 0.063, 0.9477], ["O", 0.8186, 0.5493, 0.5722], ["O", 0.137, 0.9256, 0.641], ["Tm", 0.3132, 0.2832, 0.5733], ["Tm", 0.2421, 0.1926, 0.6712], ["Ga", 0.5022, 0.274, 0.667], ["O", 0.4549, 0.5878, 0.6459], ["Tm", 0.772, 0.4993, 0.5089], ["O", 0.8452, 0.8382, 0.783], ["O", 0.0932, 0.3397, 0.8403], ["O", 0.104, 0.6766, 0.9808], ["O", 0.7716, 0.0495, 0.5447], ["Ga", 0.6998, 0.0745, 0.8464], ["O", 0.3935, 0.237, 0.7109], ["Ga", 0.1682, 0.0108, 0.8344], ["Tm", 0.2145, 0.9361, 0.7335], ["O", 0.4357, 0.8267, 0.8615], ["Ga", 0.8145, 0.9523, 0.588], ["O", 0.6583, 0.2723, 0.6413], ["O", 0.5178, 0.1098, 0.7834], ["Ga", 0.9179, 0.0497, 0.5227], ["Tm", 0.4242, 0.7577, 0.923], ["Tm", 0.8184, 0.772, 0.9166], ["Tm", 0.4528, 0.985, 0.8291], ["Ga", 0.4796, 0.8983, 0.5492], ["Tm", 0.1739, 0.542, 0.559], ["Ga", 0.9035, 0.5369, 0.752], ["O", 0.3469, 0.4686, 0.5594], ["O", 0.7799, 0.1761, 0.7025], ["O", 0.2841, 0.6843, 0.5295], ["O", 0.7146, 0.501, 0.9339], ["O", 0.8744, 0.3566, 0.8824], ["Tm", 0.2775, 0.2841, 0.8357], ["Tm", 0.1251, 0.7365, 0.643], ["Ga", 0.1633, 0.0312, 0.6011], ["O", 0.5464, 0.0024, 0.5854], ["Tm", 0.4771, 0.0177, 0.7261], ["O", 0.2407, 0.6463, 0.7836], ["Tm", 0.5166, 0.4179, 0.5299], ["O", 0.4693, 0.8695, 0.6795], ["Tm", 0.4156, 0.9808, 0.6321], ["O", 0.0972, 0.7353, 0.576], ["O", 0.8894, 0.8431, 0.9759], ["O", 0.8958, 0.8832, 0.4838], ["Ga", 0.0179, 0.2647, 0.5891], ["O", 0.6719, 0.7342, 0.6461], ["O", 0.5521, 0.4037, 0.697], ["O", 0.639, 0.9086, 0.7302], ["O", 0.3188, 0.0278, 0.6922], ["O", 0.0883, 0.0952, 0.8725], ["O", 0.4963, 0.994, 0.5049], ["O", 0.1038, 0.116, 0.7072], ["O", 0.9503, 0.8683, 0.888], ["O", 0.4619, 0.6544, 0.8059], ["O", 0.9109, 0.6236, 0.9194], ["O", 0.6576, 0.251, 0.8447], ["O", 0.0609, 0.5486, 0.7482], ["Ga", 0.1352, 0.12, 0.5173], ["O", 0.6082, 0.5218, 0.4832], ["O", 0.5584, 0.076, 0.8751], ["O", 0.5195, 0.6553, 0.9705], ["Ga", 0.2216, 0.1168, 0.9055], ["O", 0.2176, 0.303, 0.7702], ["O", 0.1667, 0.0601, 0.782], ["Ga", 0.8555, 0.1166, 0.7468], ["O", 0.5804, 0.5339, 0.5769], ["O", 0.5428, 0.1047, 0.6687], ["Ga", 0.6978, 0.1238, 0.6573], ["O", 0.907, 0.3368, 0.619], ["O", 0.6402, 0.1451, 0.4723], ["O", 0.6402, 0.9187, 0.8261], ["O", 0.7297, 0.5102, 0.6595], ["Ga", 0.7214, 0.9261, 0.777], ["O", 0.0644, 0.6336, 0.8475], ["O", 0.0928, 0.5564, 0.4919], ["O", 0.135, 0.3691, 0.582], ["O", 0.2882, 0.4693, 0.8434], ["O", 0.8903, 0.4778, 0.8052], ["Ga", 0.5821, 0.25, 0.7912], ["O", 0.1592, 0.8593, 0.8366]]}, "definitions": "The barrier for holes is the channel's valence edge less the insulator's, and that for electrons is the insulator's conduction edge less the channel's. By our own rule, the glass's valence edge passes over one filled level for every 20 anions, which in oxides usually puts it 0.2 to 0.7 eV under the highest, and with nitrogen can put it further. Its conduction edge passes over up to as many empty levels that are spread over fewer than ten atoms.", "run_times": ["r²SCAN and HSE06 on the channel's crystal in our DFT code (8 atoms): 279 s on 16 vCPUs (AMD EPYC).", "melt, quench and vibrations of the glass with PET-MAD, 6 runs (105 atoms): 3,991 to 8,669 s each on 4 vCPUs (AMD EPYC).", "r²SCAN relaxation of the glass in our DFT code, 6 runs (105 atoms): 223 to 891 s each on 16 vCPUs (AMD EPYC, Intel Xeon).", "levels of the glass in our DFT code, once with HSE06 and twice with dielectric-dependent PBE0, 6 runs (105 atoms): 265 to 707 s each on 16 vCPUs (AMD EPYC, Intel Xeon).", "melt and quench of the insulator on the channel with PET-MAD, 10 runs (250 atoms): 590 to 1,364 s each on 16 vCPUs (AMD EPYC, Intel Xeon).", "r²SCAN relaxation of the stack in our DFT code, 10 runs (250 atoms): 371 to 1,033 s each on 16 vCPUs (AMD EPYC, Intel Xeon)."]}